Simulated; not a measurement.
{"formula": "MgGeN2", "space_group": "Pna2_1", "property": "core-level shift in X-ray photoemission", "of": {"line": "Ge 3d", "reference": "germanium, in space group 227"}, "method": {"name": "r²SCAN without spin–orbit coupling, with a core electron taken out of one atom in a supercell of 64 atoms, and the valence electrons relaxed (ΔSCF). Our own script subtracts the reference crystal's result", "program": "VASP 6.6.1, with our DFT code and pydefect 0.10.1 for a charged supercell's images", "known_error": "In our tests on 31 lines of mostly covalent crystals with a gap and no oxygen or halogen, it missed the measured shifts by 0.3 eV on average, usually too high, and by about 0.9 in diamond, AlN and ZnS, while in ionic oxides most shifts were about 1 eV too high."}, "notes": ["The hole leaves the supercell charged. The screening part includes a correction of +0.49 eV for its periodic images, with the electrons' permittivity of 4.5 to 4.7 that our DFT code gives in r²SCAN.", "Counted from the valence band's top, as the known error's measurements of such crystals are too, a shift tells as much of that top as of the atom's charge. Counted from the Fermi level, as most spectra are, the line would lie higher by up to that top's real distance from the conduction band. The top is r²SCAN's, whose error differs between kinds of state, so a small shift between two crystals with unlike tops may be the functional's.", "The reference is counted from its valence band's top, so the shift is higher than it would be from its Fermi level, by up to its gap. The reference's hole is corrected for its periodic images, and that is subtracted with it.", "A positive shift is a higher binding energy than the reference's. The initial-state part is from the level's depth in the ground state, and the screening part is positive where the hole is screened less well than in the reference. Satellites, vibrations and surfaces are left out.", "The level's depth is from the crystal's own cell, and the screening part from two runs of the supercell with the same settings, with the hole and without. There the hole's atom is a species of its own, and the others may have softer PAW files.", "The reference was calculated at its measured structure.", "The remaining notes are on the crystal's structure and ground state.", "The gap in r²SCAN is typically 20 to 30% too narrow, by our tests."], "structure": {"cell": {"a": 5.497, "b": 6.606, "c": 5.171}, "sites": [["Mg", "4a", 0.0849, 0.1234, 0], ["Ge", "4a", 0.0736, 0.6258, 0.0078], ["N", "4a", 0.0598, 0.6066, 0.3673], ["N", "4a", 0.1006, 0.1439, 0.406]], "relaxed_in": "r²SCAN", "starting_structure": "a calculated one from the Materials Project"}, "values": {"binding_energy_from_the_valence_band_top_eV": 28.44, "binding_energy_shift_eV": -0.92, "initial_state_part_eV": -1.69, "screening_part_eV": 0.77, "counted_from": "the valence band's top", "reference_counted_from": "the valence band's top"}, "ground_state": {"method": "r²SCAN", "program": "our DFT code", "energy_above_hull_meV_per_atom": 0, "magnetic_order": "none"}, "notes_on_the_results": {"notes": ["The remaining notes are on the crystal's structure and ground state.", "An estimate puts this formula's other structure higher. It rests on a stored DFT result in our DFT code's r²SCAN+rVV10, shifted by a fit to the scale of our DFT code's r²SCAN. Only the shift depends on a structure that a learned potential relaxed."]}, "run_times": {"this_property": ["Our DFT code, r²SCAN DFPT permittivity and Born charges with their ground state (16 atoms, 54 k-points, 54-point k-mesh for the density and further k-points of its own for the field's response): 29 s on 16 vCPUs (Intel Xeon).", "Our DFT code, r²SCAN DFPT permittivity and Born charges with their ground state (2 atoms, 9×9×9 k-mesh, 9×9×9 k-mesh for the density and further k-points of its own for the field's response): 6 s on 4 vCPUs (AMD EPYC).", "pydefect, image-charge correction, 2 runs: 1 to 3 s each on 4 vCPUs (AMD EPYC).", "Its runs, timed or not, include those on its reference."]}}